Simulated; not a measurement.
{"fragment": "CH4", "formula": "CH4", "face": "Cu(111)", "about": "Part of a network of reactions for the thermal atomic layer deposition of Cu on itself. The slab was cut from the crystal at rev-vdW-DF2's lattice (a = 3.608 Å), and is 6.2 Å thick, with its lowest 50% of atoms held. In rev-vdW-DF2's tests of this slab with Cl, CO and an adatom, a finer k-mesh than the energies' moved an energy of adsorption by up to 0.02 eV (1.4%), a wider cell (where the site was the same) by 0.03 eV (2.2%), and more held layers by 0.04 eV (3.0%), where the percentages are of those energies' mean size.", "method": "Plane-wave PAW DFT. rev-vdW-DF2 made the structures and vibrations, from starts that learned potentials proposed, and r²SCAN+rVV10, optB88-vdW and RPBE are single points on those structures. optB88-vdW is close kin to rev-vdW-DF2, so their agreement shows little, and RPBE has no dispersion, so it binds large fragments too weakly. A star marks what is adsorbed. Each fragment is alone in its cell on a clean face, where a film that grows is crowded and rough. Energies are electronic, with no zero-point energy unless they say so. The slab is Cu64, with its lowest 32 atoms held, in a cell of 0.90 nm² by 25 Å, with a dipole correction. Its k-mesh is 2×2 shifted for structures and 4×4 shifted for energies, which are extrapolated from a Gaussian smearing of 0.2 eV. Each energy had a search for lower electronic states. rev-vdW-DF2's also tested for a magnet, and the other methods have spin only where it found one. Free molecules and solids were relaxed in rev-vdW-DF2 too, in cells and meshes of their own, and each method has one cutoff for them and the slab. Atoms count as bonded within 1.22 times the sum of their covalent radii plus 0.1 Å, and hollows of different stacking aren't told apart. Wavenumbers are with the slab held still, so by the reduced mass the stretch of a bond to one of its atoms is too low, by up to about half where that atom is much the lighter.", "search": "The learned potential PET-MAD relaxed 32 starts, which were made by docking it at random sites. It then tried 16 changes to the lowest. Another learned potential relaxed 96 more starts. DFT relaxed 5 of the proposed structures.", "known_errors": ["Against 9 binding energies of H, O and small molecules on Ru, Rh and Ir, derived from measurements, the mean absolute error was 0.33 eV (29% of the mean size) in rev-vdW-DF2, 0.49 (43%) in r²SCAN+rVV10, 0.33 (29%) in optB88-vdW and 0.29 (25%) in RPBE. In rev-vdW-DF2, all of them were too strong. RPBE's error is mostly that of NH₃ and two alkanes, which it binds too weakly or not at all. In rev-vdW-DF2, 7 differences between them of over 0.2 eV (0.61 on average) were 25% off, and 100% had the right sign. So rev-vdW-DF2 missed our pass mark (0.2 eV and 25%, with differences under 50% off and 85% right in sign). Trends between faces are barely tested. No measured case had a halogen, a precursor or a large ligand, or was on Mo or a compound.", "A random 75 early fragments were searched again, about three times as hard and from another seed. In rev-vdW-DF2 that found a state over 0.1 eV lower (3% of a mean formation energy) in 6 of them, by at most 0.8 eV. The larger ones among them had had about 50 to 65 starts on PET-MAD, where later ones have 112."], "adsorption_energy_eV": {"reaction": "CH4(g) → CH4*", "rev-vdW-DF2": -0.12, "r²SCAN+rVV10": -0.16, "optB88-vdW": -0.16, "RPBE": 0.09, "range": "0.25 eV, 189% of their mean size (0.04 eV without RPBE)", "signs": "differ, but only by RPBE's"}, "desorption": {"about": "Whole, by detailed balance with an ideal gas, assuming that every collision sticks with no barrier, on 15 sites a nm². It may react sooner. The adsorbate's atoms vibrate harmonically on a rigid slab, with imaginary modes and those under 50 cm⁻¹ raised to that, which understates the entropy of what is loosely bound.", "°C": [200, 300, 400], "rev-vdW-DF2_zero_point_change_on_adsorbing_eV": 0.02, "free_energy_of_adsorption_at_10_Pa_eV": {"rev-vdW-DF2": [0.68, 0.83, 0.98], "r²SCAN+rVV10": [0.63, 0.78, 0.93], "optB88-vdW": [0.64, 0.79, 0.94]}, "log10_rate_constant_per_s": {"rev-vdW-DF2": [11.5, 11.5, 11.5], "r²SCAN+rVV10": [11.0, 11.1, 11.2], "optB88-vdW": [11.1, 11.2, 11.2], "range": [0.5, 0.4, 0.3]}, "unbound_at_this_structure_or_too_weakly_bound_for_a_rate_in": ["RPBE"]}, "in_rev-vdW-DF2": {"bonded": "no bond to the slab", "bonds_to_the_slab_Å": "none, and the nearest contact is 3.10 Å", "own_bonds_Å": {"C1–H2": 1.1, "C1–H3": 1.1, "C1–H4": 1.1, "C1–H5": 1.1}, "bader_charge_e": -0.02, "bader_charges_e": {"C1": -0.01, "H2": -0.01, "H3": 0.01, "H4": -0.01, "H5": -0.01}, "work_function_eV": {"clean": 5.02, "with_it": 4.93}, "largest_move_of_a_slab_atom_Å": 0.01, "wavenumbers_cm-1": "48i 13i 26 68 91 95 1278 1285 1286 1498 1498 2934 3037 3041 3051", "structure_Å": "C1 0.00 0.00 3.49; H2 0.90 -0.48 3.08; H3 0.04 -0.01 4.58; H4 -0.89 -0.54 3.15; H5 -0.05 1.04 3.13"}, "run_times": ["a search for a fragment's poses with the learned potential PET-MAD (69 atoms): 67 s on 16 vCPUs (AMD EPYC).", "relaxations with a learned potential, and not DFT (69 atoms): 4 s on one shared H100.", "rev-vdW-DF2 relaxation of a slab, 6 runs (64 to 69 atoms): 33 to 273 s each on 16 vCPUs (AMD EPYC, Intel Xeon).", "rev-vdW-DF2 single point on a slab, with a search for lower electronic states, 3 runs (64 to 69 atoms): 22 to 346 s each on 16 vCPUs (AMD EPYC).", "r²SCAN+rVV10 single point on a slab, with a search for lower electronic states, 2 runs (64 to 69 atoms): 210 to 313 s each on 16 vCPUs (AMD EPYC, Intel Xeon).", "optB88-vdW single point on a slab, with a search for lower electronic states, 2 runs (64 to 69 atoms): 62 to 73 s each on 16 vCPUs (AMD EPYC, Intel Xeon).", "RPBE single point on a slab, with a search for lower electronic states, 2 runs (64 to 69 atoms): 50 to 62 s each on 16 vCPUs (AMD EPYC).", "rev-vdW-DF2 force constants of an adsorbate by finite differences in the DFT code (69 atoms): 412 s on 16 vCPUs (AMD EPYC)."]}